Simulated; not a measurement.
{"formula": "TaV3Te8", "space_group": "P-6m2", "property": "electric field gradients and quadrupole couplings", "method": {"name": "r²SCAN+rVV10", "program": "dft", "known_error": "In our tests on 74 crystals, none a known magnet or with a U, 83 quadrupole couplings lay typically 10% from the measured ones, but small ones can be far off, and in four salts with nearly degenerate d orbitals Fe's Mössbauer splittings were mostly 1.6 to 3 times too large."}, "notes": ["The gradients are for atoms at rest. Vzz is the tensor's principal value of largest size. A coupling is the size of eQVzz/h, for the isotope's tabulated quadrupole moment Q (Stone, IAEA, INDC(NDS)-0833, 2021). A site's number counts its element's sites in the structure's order.", "Spin–orbit coupling is left out, which can move the gradients at and beside Ta and Te. In our tests it moved some heavy elements' by next to nothing, and Bi's in Bi₂Se₃ by over half.", "At Ta, Te1, Te2, Te3 and Te4, a coarser mesh of k-points may change the gradient by up to a quarter, or by 0.04 × 10²¹ V/m² where it is small.", "The gradients are those of the magnetic state, whose order, uneven filling of the orbitals or slight distortion can give a site a gradient or an asymmetry that the structure's symmetry forbids. Where it makes a site's atoms differ, the largest is given. An NQR line leaves out the hyperfine field of that order, which would split it.", "The remaining notes are on the crystal's structure and ground state.", "r²SCAN+rVV10 can give a metal moments that are too large, or that the real one lacks, and can choose the wrong order."], "caution": "The crystal's structure or ground state is in some doubt; see the notes after the results.", "values": {"sites": {"Ta": {"Vzz_1e21_V_per_m2": -19.0, "asymmetry": 0.0, "isotope": "181Ta", "quadrupole_coupling_size_MHz": 1458, "highest_NQR_line_MHz": 313}, "V1": {"Vzz_1e21_V_per_m2": -5.42, "asymmetry": 0.0, "Vzz_axis": "along c", "isotope": "51V", "quadrupole_coupling_size_MHz": 6.81, "highest_NQR_line_MHz": 1.46}, "V2": {"Vzz_1e21_V_per_m2": -5.54, "asymmetry": 0.0, "Vzz_axis": "along c", "isotope": "51V", "quadrupole_coupling_size_MHz": 6.97, "highest_NQR_line_MHz": 1.49}, "Te1": {"Vzz_1e21_V_per_m2": -13.0, "asymmetry": 0.0}, "Te2": {"Vzz_1e21_V_per_m2": -10.1, "asymmetry": 0.0}, "Te3": {"Vzz_1e21_V_per_m2": -12.6, "asymmetry": 0.0}, "Te4": {"Vzz_1e21_V_per_m2": -12.1, "asymmetry": 0.0}}}, "structure": {"cell": {"a": 3.65, "c": 27.404}, "sites": [["Ta", "1a", 0, 0, 0], ["V", "1d", "1/3", "2/3", 0.5], ["V", "2g", 0, 0, 0.2522], ["Te", "2g", 0, 0, 0.4374], ["Te", "2h", "1/3", "2/3", 0.0667], ["Te", "2i", "2/3", "1/3", 0.1899], ["Te", "2i", "2/3", "1/3", 0.3149]], "relaxed_in": "r²SCAN+rVV10", "starting_structure": "a calculated one, made by putting other elements into a structure from the Materials Project or the Crystallography Open Database and relaxing it with the learned potential PET-OMat"}, "ground_state": {"method": "r²SCAN+rVV10", "program": "dft", "energy_above_hull_meV_per_atom": 111, "magnetic_order": "ferrimagnetic", "kind_of_order_is_decided_in_this_method": false}, "notes_on_the_results": {"notes": ["By Löwdin's projections, V1's d orbitals hold 3.91 electrons, and dxy + dx²−y² − (dxz + dyz)/2 − dz² is −0.18, with z along the axis of Vzz; V2's d orbitals hold 3.91 electrons, and dxy + dx²−y² − (dxz + dyz)/2 − dz² is −0.20, with z along the axis of Vzz. These counts move charge from anions to cations, so they compare only between sites with like neighbours, and to about 0.03 electron. A positive imbalance makes Vzz more positive, but uneven p orbitals, which aren't counted, often outweigh it.", "The remaining notes are on the crystal's structure and ground state.", "Another structure of this formula, one from Alexandria in space group C2, lies 37 meV per atom below the crystal.", "The magnetic order is undecided, since the lowest states are too close to rank with confidence.", "Spin–orbit coupling takes the ground state's density of states at the Fermi level from 0.30 to 0.42 per eV per atom."]}, "run_times": {"this_property": ["r²SCAN+rVV10 single point with electric field gradients, 2 runs (12 atoms, spin-polarised): 66 s (392 k-points) and 90 s (867 k-points) on 16 vCPUs (AMD EPYC).", "r²SCAN+rVV10 single point (12 atoms, 392 k-points, spin-polarised): 1.7 min on 16 vCPUs (AMD EPYC).", "Together these used 69 vCPU-minutes."]}}